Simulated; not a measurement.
{"formula": "ScN", "space_group": "Fm-3m", "property": "Seebeck coefficient against doping and temperature", "of": {"carriers": "holes"}, "method": {"name": "Boltzmann equation at a constant relaxation time, on r²SCAN's bands with spin–orbit coupling", "program": "The DFT code and BoltzTraP2 26.3.1", "known_error": "In our tests on 18 doped crystals with gaps under 1 eV in r²SCAN, it missed 76 measured coefficients by 24 μV/K in the median, and nine in ten by under 100."}, "notes": ["BoltzTraP2 interpolated the bands from 174 k-points that symmetry leaves distinct, and misses further points near the edges by about 1 meV.", "The undoped values hang on the gap, and the coefficient above all on the assumption that electrons and holes have the same relaxation time. At 300 K they hold only for a perfect crystal, since a real one's defects can outnumber so few carriers.", "Each mass is that of one parabolic band with as many holes and the same conductivity or Seebeck coefficient. Those are of the holes alone, and count the undoped crystal's own among them.", "While one sign of carrier conducts, the coefficient depends on how the relaxation time changes with energy, and not on its length. The second set of values has scattering in proportion to the density of states, which in doped crystals missed measurements by more, nearly always falling short, and sometimes had the wrong sign.", "The highest power factor is sought among the dopings of 10¹⁷ to 10²¹ per cm³ that give the coefficient the carriers' own sign, and leave the Fermi level within 0.5 eV of the gap.", "Doping only moves the Fermi level in the static crystal's bands, which is crude at 10²¹ per cm³. Phonon drag and polarons are left out, and whether the crystal can be so doped or so heated isn't calculated."], "caution": "Some of these results are doubtful; see the notes after them.", "values": {"net_doping_per_cm3": [1e+18, 1e+19, 1e+20, 1e+21], "seebeck_coefficient_microvolt_per_K": {"300 K": [484, 294, 124, 33], "600 K": [-35, 300, 199, 65], "900 K": [-73, 31, 230, 96]}, "seebeck_coefficient_with_scattering_by_density_of_states_microvolt_per_K": {"300 K": [412, 229, 85, 13], "600 K": [-114, 216, 147, 30], "900 K": [-126, -51, 164, 48]}, "conductivity_over_relaxation_time_1e18_per_ohm_m_s": {"300 K": [0.061, 0.61, 6.1, 54], "600 K": [0.39, 0.69, 6.0, 53], "900 K": [2.0, 2.0, 6.0, 51]}, "undoped_seebeck_coefficient_microvolt_per_K": {"300 K": -207, "600 K": -113, "900 K": -84}, "undoped_seebeck_coefficient_with_scattering_by_density_of_states_microvolt_per_K": {"300 K": -277, "600 K": -172, "900 K": -133}, "undoped_conductivity_over_relaxation_time_1e18_per_ohm_m_s": {"300 K": 0.0064, "600 K": 0.41, "900 K": 2.1}, "undoped_carriers_of_each_sign_per_cm3": {"300 K": 3.6e+16, "600 K": 2.4e+18, "900 K": 1.3e+19}, "fermi_level_below_the_valence_band_top_eV": {"300 K": [-0.07, -0.01, 0.08, 0.34], "600 K": [-0.15, -0.09, 0.05, 0.33], "900 K": [-0.17, -0.14, 0.0, 0.31]}, "conductivity_mass_in_electron_masses": {"300 K": [0.46, 0.46, 0.46, 0.53], "600 K": [0.47, 0.47, 0.47, 0.54], "900 K": [0.49, 0.49, 0.49, 0.55]}, "seebeck_mass_in_electron_masses": {"300 K": [0.96, 0.97, 1.0, 1.1], "600 K": [1.0, 1.0, 1.0, 1.1], "900 K": [1.1, 1.1, 1.1, 1.1]}, "highest_power_factor_over_relaxation_time_1e10_W_per_m_K2_s": {"300 K": 9.5, "600 K": 27, "900 K": 49}, "doping_at_that_power_factor_per_cm3": {"300 K": 1e+20, "600 K": 3e+20, "900 K": 5e+20}, "seebeck_coefficient_at_that_power_factor_microvolt_per_K": {"300 K": 122, "600 K": 130, "900 K": 129}, "gap_of_these_bands_eV": 0.32}, "structure": {"cell": {"a": 4.498}, "sites": [["Sc", "4a", 0, 0, 0], ["N", "4b", 0.5, 0.5, 0.5]], "relaxed_in": "r²SCAN", "starting_structure": "a measured one from the Crystallography Open Database"}, "ground_state": {"method": "r²SCAN", "program": "dft", "energy_above_hull_meV_per_atom": 0, "magnetic_order": "none"}, "notes_on_the_results": {"notes": ["The undoped crystal's own electrons and holes change the coefficient by 10 μV/K or more up to 10¹⁹ per cm³ at 600 K and up to 10²⁰ at 900 K, and the second set's often at heavier doping and lower temperature too. Those values, of which some even have their sign reversed, hang on the gap, and on giving electrons and holes the same relaxation time. r²SCAN usually makes a gap too narrow. HSE06 gives these bands a gap of 0.91 eV.", "The bands have a gap of 0.32 eV, against a gap of 0.33 eV without spin–orbit coupling.", "Within 0.3 eV of their top, the valence bands have maxima at Γ (one valley, shared by 2 bands) and at Γ (one valley, 0.03 eV lower).", "The remaining notes are on the crystal's structure and ground state.", "In r²SCAN, a gap as narrow as this crystal's is often half the real one, or less."]}, "run_times": {"this_property": ["r²SCAN+SOC single point with band energies, 4 runs (2 atoms, 9×9×9 k-mesh): from 2 s (bands at 11 k-points) to 6 s (bands at 77 k-points) on 4 vCPUs, summing to 17 s.", "BoltzTraP2, band interpolation and Boltzmann transport (2 atoms, 4 bands, 174 irreducible k-points): 31 s on 4 vCPUs (AMD EPYC).", "BoltzTraP2, band interpolation and search for valleys (2 atoms, 4 bands, 174 irreducible k-points): 35 s on 4 vCPUs (AMD EPYC).", "Together these used 5.5 vCPU-minutes."]}}